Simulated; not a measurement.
{"formula": "RbPt2S3", "space_group": "R-3m", "property": "lattice thermal conductivity", "of": {"temperature_K": 300}, "method": {"name": "the phonons' Boltzmann equation with three-phonon, four-phonon and isotope scattering, and wave-like tunnelling between branches, on forces from r²SCAN", "program": "The DFT code, phono3py 4.13 and FourPhonon 1.3, with our own scripts for the force constants", "known_error": "In our test of r²SCAN near 300 K on 44 crystals that are bonded in three dimensions, it lay typically 13% above single crystals' measured values and 50% above polycrystals', and one in ten was off by a factor of 2."}, "notes": ["The crystal is taken as perfectly ordered, and any mixing of its elements on one kind of site, as in a solid solution, would usually lower the conductivity, and greatly if their masses differ widely.", "The conductivity is a mean over directions, for the perfect lattice as it is at 0 K, whether or not that survives to this temperature.", "The force constants were fitted to the forces in 90 randomly displaced supercells, with Born charges found by perturbation theory with r²SCAN.", "The strongest bonds set the cubic forces' share, which says little of a loosely held atom.", "The carriers' medians are weighted by the heat that each mode carries, and that of the free path needn't be the product of the other two. These medians follow whichever modes still carry the heat, so more scattering can raise them.", "The carriers' speed along a direction is only its part that way, and the figures that name no direction are of the mean.", "Branches are counted from the lowest at each wavevector.", "The phonons' mesh has 729 wavevectors, and a listed mode's share of the heat is that of all its equivalent wavevectors together. The modes nearest Γ also stand for the longer waves that the mesh misses, so their shares, and those of the lowest frequencies, depend on the mesh.", "Tunnelling between branches is in the conductivity, and is left out of the shares of the heat and of the medians.", "An element's sites are numbered in the order in which the structure lists them.", "Wavevectors q are in the reciprocal axes of the conventional cell.", "The values leave out spin–orbit coupling.", "The remaining notes are on the crystal's structure and ground state.", "The gap in r²SCAN is typically 20 to 30% too narrow, by our tests.", "With spin–orbit coupling a gap in r²SCAN is usually too narrow, so it needn't be nearer the real one than the gap without."], "values": {"conductivity_W_per_m_K": 2.6, "conductivity_by_axis_W_per_m_K": {"a": 3.7, "b": 3.7, "c": 0.58}, "isotopically_pure_conductivity_W_per_m_K": 2.7, "conductivity_in_100_nm_grains_W_per_m_K": 2.0, "conductivity_by_axis_within_one_100_nm_grain_W_per_m_K": {"a": 2.7, "b": 2.7, "c": 0.41}, "frequency_below_which_heat_is_carried_in_100_nm_grains_cm-1": {"50%": 69, "90%": 172}, "percent_of_heat_by_the_lowest_three_branches_in_100_nm_grains": 35, "lattice_thermal_diffusivity_mm2_per_s": 1.7, "isochoric_heat_capacity_MJ_per_m3_K": 1.53, "heat_carriers": {"median_free_path_nm": 17, "median_speed_km_per_s": 1.7, "median_lifetime_ps": 10, "percent_of_heat_capacity_that_carries_half_the_heat": 2.7}, "heat_carriers_along_the_best_direction": {"median_speed_km_per_s": 1.3, "median_lifetime_ps": 9.7, "percent_of_heat_capacity_that_carries_half_the_heat": 1.8}, "heat_carriers_along_the_worst_direction": {"median_speed_km_per_s": 1.1, "median_lifetime_ps": 21, "percent_of_heat_capacity_that_carries_half_the_heat": 0.21}, "frequency_below_which_heat_is_carried_cm-1": {"50%": 48, "90%": 170}, "percent_of_heat_by_frequency_cm-1": {"0 to 20": 18, "20 to 40": 28, "40 to 60": 11, "60 to 80": 7, "80 to 100": 4, "100 to 120": 9, "120 to 140": 4, "140 to 160": 7, "160 to 180": 8, "180 to 200": 2, "over 200": 3}, "percent_of_heat_by_branch": {"1": 13, "2": 20, "3": 15, "4": 2, "5": 4, "6": 3, "7 to 36": 43}, "modes_that_carry_the_most_heat": [{"branch": 2, "at": "q = (1/9, 0, 0)", "equivalent_wavevectors": 6, "frequency_cm-1": 14, "speed_km_per_s": 2.2, "lifetime_ps": 150, "percent_of_heat": 6.1}, {"branch": 3, "at": "q = (1/9, 0, 0)", "equivalent_wavevectors": 6, "frequency_cm-1": 23, "speed_km_per_s": 3.7, "lifetime_ps": 52, "percent_of_heat": 5.8}, {"branch": 2, "at": "q = (0, 1/9, 1/3)", "equivalent_wavevectors": 6, "frequency_cm-1": 15, "speed_km_per_s": 2.0, "lifetime_ps": 95, "percent_of_heat": 2.9}, {"branch": 3, "at": "q = (1/9, 0, 1/3)", "equivalent_wavevectors": 6, "frequency_cm-1": 24, "speed_km_per_s": 3.4, "lifetime_ps": 28, "percent_of_heat": 2.4}, {"branch": 3, "at": "q = (0, 1/9, 1/3)", "equivalent_wavevectors": 6, "frequency_cm-1": 25, "speed_km_per_s": 3.5, "lifetime_ps": 20, "percent_of_heat": 1.8}, {"branch": 2, "at": "q = (1/9, 0, 1/3)", "equivalent_wavevectors": 6, "frequency_cm-1": 15, "speed_km_per_s": 2.1, "lifetime_ps": 51, "percent_of_heat": 1.7}, {"branch": 1, "at": "q = (1/9, 0, 0)", "equivalent_wavevectors": 6, "frequency_cm-1": 7, "speed_km_per_s": 1.3, "lifetime_ps": 85, "percent_of_heat": 1.2}, {"branch": 2, "at": "q = (1/9, 1/9, 1/3)", "equivalent_wavevectors": 12, "frequency_cm-1": 24, "speed_km_per_s": 2.0, "lifetime_ps": 22, "percent_of_heat": 1.1}], "heat_capacity_weighted_anharmonic_linewidth_percent_of_frequency": 1.3, "cubic_forces_at_classical_thermal_displacements_percent_of_harmonic": 16, "four_phonon_percent_of_heat_carrying_phonons_scattering": 13, "tunnelling_percent_of_conductivity": 5}, "structure": {"cell": {"a": 7.096, "c": 20.192}, "sites": [["Rb", "6c", 0, 0, 0.194], ["Pt", "3a", 0, 0, 0], ["Pt", "9e", 0.5, 0, 0], ["S", "18h", 0.1628, 0.8372, 0.6086]], "relaxed_in": "r²SCAN", "starting_structure": "a calculated one from the Materials Cloud three-dimensional crystals database, as copied in the data set Massive Atomic Diversity"}, "ground_state": {"method": "r²SCAN", "program": "dft", "energy_above_hull_meV_per_atom": 0, "magnetic_order": "none"}, "notes_on_the_results": {"notes": ["The conductivity would be 18% higher without four-phonon scattering, and unchanged in the relaxation-time approximation.", "Our own correction for the longest sound waves, which phono3py's mesh samples poorly, gives 9% of the conductivity.", "The grains' walls are taken to scatter every phonon. The conductivity in grains includes 0.12 W/(m K) of tunnelling, which was calculated again with the walls' scattering added to the modes' widths. The values by axis within one grain include tunnelling.", "Tunnelling isn't calculated again for the mean values without four-phonon scattering and with one isotope of each element, but is held at 0.12 W/(m K).", "By the fitted force constants, the lowest optical mode at Γ is 38 cm⁻¹, moving the atoms mostly perpendicular to c, with 76% of its kinetic energy on Rb and 19% on Pt (16% on Pt2); and the lowest mode of the waves that double the cell, at q = (0, 0, 3/2), is 16 cm⁻¹, moving the atoms mostly perpendicular to c, with 80% of its kinetic energy on Pt (59% on Pt2 and 21% on Pt1) and 20% on S. Under 40 cm⁻¹ the fit can be off by tens of cm⁻¹, and can hide a weak instability. A mode can be low because its atoms are heavy, so these shares needn't show which atom is held most loosely.", "A separate calculation of its harmonic spectrum, by frozen waves, found no imaginary mode at its own wavevectors."]}, "run_times": {"this_property": ["Drawing of randomly displaced supercells: 1 s on 4 vCPUs (AMD EPYC).", "r²SCAN single point, 94 runs: from 9 s (36 atoms, 9 k-points) to 33 s (60 atoms, 12 k-points) on 16 vCPUs, summing to 23 min.", "r²SCAN DFPT permittivity and Born charges with their ground state (12 atoms, 108 k-points, further k-points of its own for the field's response): 25 s on 16 vCPUs (AMD EPYC).", "phono3py and FourPhonon, phonon Boltzmann transport with three-phonon scattering and randomly sampled four-phonon processes, after a fit of force constants to given forces (12 atoms, 729 three-phonon q-points): 5.9 min on 16 vCPUs (Intel Xeon).", "Together these used 7.9 vCPU-hours."]}}